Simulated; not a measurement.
{"formula": "Pt7Al3", "space_group": "C2/m", "property": "orbital make-up of the electronic states", "method": {"name": "r²SCAN, with Löwdin's projections of the states", "program": "our DFT code", "known_error": "In our tests on 61 crystals, our DFT code and VASP agreed within 0.05 eV on a centre and 1 point on a share nine times in ten, but another choice of orbitals often changes a share by 10 to 60% of itself, and typically moves a centre by 0.1 eV, or by 0.3 for an early metal's d and 0.7 for a metal's p."}, "notes": ["Our DFT code projects the states on free atoms' orbitals, made orthogonal by Löwdin's method, and our own script averages over energy, so counts and shares are approximate.", "A shell's centre is the mean energy of the middle 80% of its filled states, over all its element's atoms, and its marks are the means around their 10% and 90% points. Its count includes its share of the bonds, so a formally empty shell has one too.", "Energies are from the Fermi level, and states are counted down to −12 eV, or −17 for Al 3p. A shell may have gaps between its marks, so its centre is a mean and needn't be a level. Weight in a distant band can pull a mark far out, and the centre too.", "Densities of states are of both spins, and are converged to about 5%, except beside narrow peaks and in dips. Those at the Fermi level are averaged over about 0.1 eV, so beside a steep edge they take in its tail.", "The rest of the states lies in shells that aren't named, such as most elements' outer s, or in no orbital, as between the atoms. Most metals' empty p shells aren't projected on, so their neighbours' counts and shares take in part of that weight.", "These states are calculated without spin–orbit coupling, which would split Pt 5d."], "values": {"filled_shells": {"Pt 5d": {"electrons_per_atom": 9.0, "centre_eV": -3.59, "lower_mark_eV": -6.1, "upper_mark_eV": -1.2}, "Al 3p": {"electrons_per_atom": 2.1, "centre_eV": -4.95, "lower_mark_eV": -8.1, "upper_mark_eV": -1.5}}, "states_at_the_fermi_level_per_eV_per_atom": 0.37, "mean_states_per_eV_per_atom_in_ranges_from_the_fermi_level": {"−1.5 to 0 eV": 0.66, "−0.3 to 0 eV": 0.48, "0 to 0.3 eV": 0.33, "0 to 1.5 eV": 0.29}, "shares_at_the_fermi_level_percent": {"Pt 5d": 71, "Al 3p": 13, "the rest": 16}, "states_at_the_fermi_level_per_eV_per_atom_of_its_element": {"Pt 5d": 0.38, "Al 3p": 0.16}}, "structure": {"cell": {"a": 13.775, "b": 4.06, "c": 5.42, "beta": 104.15}, "sites": [["Pt", "2a", 0, 0, 0], ["Pt", "4i", 0.2083, 0, 0.6376], ["Pt", "4i", 0.3765, 0, 0.1171], ["Pt", "4i", 0.418, 0, 0.6432], ["Al", "2c", 0, 0, 0.5], ["Al", "4i", 0.1932, 0, 0.1505]], "relaxed_in": "r²SCAN", "starting_structure": "a calculated one from the Alexandria database"}, "ground_state": {"method": "r²SCAN", "program": "our DFT code", "energy_above_hull_meV_per_atom": 23, "magnetic_order": "none"}, "notes_on_the_results": {"notes": ["Within 1.5 eV of the Fermi level the density of states, per eV and atom and averaged over about 0.1 eV, is highest (0.99) at the lower end of that range. Within 1.5 eV of the Fermi level it is lowest (0.21) at +0.50 eV."]}, "run_times": {"this_property": ["Our DFT code, r²SCAN single point with density of states (10 atoms, 567 k-points, 3,757-point k-mesh for the density of states): 54 s on 16 vCPUs (AMD EPYC)."]}}